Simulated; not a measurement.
{"formula": "LuIr3B2", "space_group": "P6/mmm", "property": "electric field gradients and quadrupole couplings", "method": {"name": "r²SCAN", "program": "dft", "known_error": "These runs use's own PAW data, which differ from the ground state's."}, "notes": ["The gradients are for atoms at rest. Vzz is the tensor's principal value of largest size. A coupling is the size of eQVzz/h, for the isotope's tabulated quadrupole moment Q (Stone, IAEA, INDC(NDS)-0833, 2021).", "Spin–orbit coupling is left out, which can move the gradients at and beside Lu and Ir. In our tests it moved some heavy elements' by next to nothing, and Bi's in Bi₂Se₃ by over half."], "caution": "Some of these results are doubtful; see the notes after them.", "values": {"sites": {"Lu": {"Vzz_1e21_V_per_m2": 10.4, "asymmetry": 0.0, "isotope": "175Lu", "quadrupole_coupling_size_MHz": 882, "highest_NQR_line_MHz": 189}, "Ir": {"Vzz_1e21_V_per_m2": 17.4, "asymmetry": 0.5, "Vzz_axis": "along c", "isotope": "191Ir", "quadrupole_coupling_size_MHz": 344, "highest_NQR_line_MHz": 179}, "B": {"Vzz_1e21_V_per_m2": -0.35, "asymmetry": 0.0, "isotope": "11B", "quadrupole_coupling_size_MHz": 0.346, "highest_NQR_line_MHz": 0.173}}}, "structure": {"cell": {"a": 5.418, "c": 3.107}, "sites": [["Lu", "1a", 0, 0, 0], ["Ir", "3g", 0.5, 0, 0.5], ["B", "2c", "1/3", "2/3", 0]], "relaxed_in": "r²SCAN", "starting_structure": "a calculated one from the Materials Project"}, "ground_state": {"method": "r²SCAN", "program": "dft", "energy_above_hull_meV_per_atom": 14, "magnetic_order": "none"}, "notes_on_the_results": {"notes": ["By Löwdin's projections in the DFT code, Ir's d orbitals hold 7.86 electrons, and dxy + dx²−y² − (dxz + dyz)/2 − dz² is +0.07, with z along the axis of Vzz. These counts move charge from anions to cations, so they compare only between sites with like neighbours, and to about 0.03 electron. A positive imbalance makes Vzz more positive, but uneven p orbitals, which aren't counted, often outweigh it.", "The gradient at Ir is less sure than the known error says.", "At Lu and B, a coarser mesh of k-points may change the gradient by up to a quarter, or by 0.04 × 10²¹ V/m² where it is small."]}, "run_times": {"this_property": ["r²SCAN single point with electric field gradients (6 atoms, 5,850 k-points): 72 s on 4 vCPUs (Intel Xeon).", "r²SCAN single point with electric field gradients on a coarser k-mesh as a check (6 atoms, 2,880 k-points): 21 s on 4 vCPUs (Intel Xeon).", "r²SCAN single point (6 atoms, 1,296 k-points): 11 s on 4 vCPUs (AMD EPYC).", "Together these used 6.9 vCPU-minutes."]}}